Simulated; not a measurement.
{"formula": "Cs2MnBr4", "space_group": "Pnma", "property": "electric field gradients and quadrupole couplings", "method": {"name": "r²SCAN+U+rVV10 (U = 1.7 eV on Mn)", "program": "dft", "known_error": "In our tests on 74 crystals, none a known magnet or with a U, 83 quadrupole couplings lay typically 10% from the measured ones, but small ones can be far off, and in four salts with nearly degenerate d orbitals Fe's Mössbauer splittings were mostly 1.6 to 3 times too large."}, "notes": ["The gradients are for atoms at rest. Vzz is the tensor's principal value of largest size. A coupling is the size of eQVzz/h, for the isotope's tabulated quadrupole moment Q (Stone, IAEA, INDC(NDS)-0833, 2021). A site's number counts its element's sites in the structure's order.", "The gradients are those of the magnetic state, whose order, uneven filling of the orbitals or slight distortion can give a site a gradient or an asymmetry that the structure's symmetry forbids. Where it makes a site's atoms differ, the largest is given. An NQR line leaves out the hyperfine field of that order, which would split it.", "The remaining notes are on the crystal's structure and ground state.", "A real form can lie above another if it is made at high pressure or temperature. DFT can also misrank two forms, as r²SCAN puts rutile above anatase, and hcp Co above bcc.", "In our tests on five chlorides and bromides, the gap in r²SCAN with a U was up to 1.5 eV too narrow.", "r²SCAN+U+rVV10 can choose the wrong magnetic order, or give one to a crystal that really has none."], "caution": "Some of these results are doubtful; see the notes after them.", "structure": {"cell": {"a": 10.223, "b": 7.71, "c": 13.523}, "sites": [["Cs", "4c", 0.0232, 0.25, 0.1684], ["Cs", "4c", 0.3709, 0.25, 0.9056], ["Mn", "4c", 0.2704, 0.25, 0.5775], ["Br", "4c", 0.0129, 0.25, 0.8984], ["Br", "4c", 0.1838, 0.25, 0.4045], ["Br", "8d", 0.1706, 0.5101, 0.6556]], "relaxed_in": "r²SCAN+U+rVV10 (U = 1.7 eV on Mn)", "starting_structure": "a measured one from the Crystallography Open Database"}, "values": {"sites": {"Cs1": {"Vzz_1e21_V_per_m2": -3.77, "asymmetry": 0.9, "isotope": "133Cs", "quadrupole_coupling_size_MHz": 0.313, "highest_NQR_line_MHz": 0.061}, "Cs2": {"Vzz_1e21_V_per_m2": 2.7, "asymmetry": 0.23, "isotope": "133Cs", "quadrupole_coupling_size_MHz": 0.224, "highest_NQR_line_MHz": 0.048}, "Mn": {"Vzz_1e21_V_per_m2": 0.84, "asymmetry": 0.76, "isotope": "55Mn", "quadrupole_coupling_size_MHz": 6.71, "highest_NQR_line_MHz": 1.85}, "Br1": {"Vzz_1e21_V_per_m2": 14.2, "asymmetry": 0.04, "Vzz_axis": "towards a neighbouring Mn", "isotope": "79Br", "quadrupole_coupling_size_MHz": 106, "highest_NQR_line_MHz": 53.2}, "Br2": {"Vzz_1e21_V_per_m2": 13.5, "asymmetry": 0.14, "Vzz_axis": "towards a neighbouring Mn", "isotope": "79Br", "quadrupole_coupling_size_MHz": 101, "highest_NQR_line_MHz": 50.5}, "Br3": {"Vzz_1e21_V_per_m2": 12.7, "asymmetry": 0.1, "Vzz_axis": "towards a neighbouring Mn", "isotope": "79Br", "quadrupole_coupling_size_MHz": 94.5, "highest_NQR_line_MHz": 47.3}}}, "ground_state": {"method": "r²SCAN+U+rVV10", "program": "dft", "energy_above_hull_meV_per_atom": 23, "magnetic_order": "antiferromagnetic"}, "notes_on_the_results": {"notes": ["By Löwdin's projections, Br1's p orbital along the axis of Vzz holds 1.77 electrons, and the two across it 1.87 each on average; Br2's p orbital along the axis of Vzz holds 1.77 electrons, and the two across it 1.86 each on average; Br3's p orbital along the axis of Vzz holds 1.78 electrons, and the two across it 1.86 each on average. These counts move charge from anions to cations, so they compare only between sites with like neighbours, and to about 0.03 electron. In our tests an imbalance of under 0.2 electron followed the gradient poorly.", "Where the asymmetry is near 1, Vzz's sign and axis say little.", "The remaining notes are on the crystal's structure and ground state.", "Another structure of this formula, one built by analogy in space group I4/mmm, lies 12 meV per atom below the crystal."]}, "run_times": {"this_property": ["r²SCAN+U+rVV10 single point with electric field gradients (28 atoms, 54 k-points, spin-polarised): 2.3 min on 16 vCPUs (AMD EPYC).", "r²SCAN+U+rVV10 single point (28 atoms, 54 k-points, spin-polarised): 2.1 min on 16 vCPUs (AMD EPYC).", "Together these used 70 vCPU-minutes."]}}